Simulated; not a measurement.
{"formula": "Ti2FeRu", "space_group": "P4/mmm", "property": "magnetic moments under pressure", "method": {"name": "r²SCAN, from cells of slightly less and more volume with the shape and atoms relaxed, at 0 K", "program": "dft", "known_error": "In our tests of r²SCAN on three strongly magnetic metals, the net moment's fall with pressure was within 12% of the measured one in two of them, but three times too small in YFe₂, and in 29 crystals whose d ln m/d ln V was 1 or more, another meta-GGA found no magnetic order in half, and typically differed by a factor of two in the rest."}, "notes": ["The remaining notes are on the crystal's structure and ground state.", "r²SCAN puts the magnetic metals Cr, Fe and Co too low in energy beside many of their compounds, so one that has been made can seem unstable, most of all where that element is among its competing phases.", "r²SCAN can give a metal moments that are too large, or that the real one lacks, and can choose the wrong order."], "caution": "The crystal's structure or ground state is in some doubt; see the notes after the results.", "structure": {"cell": {"a": 3.025, "c": 6.005}, "sites": [["Ti", "2g", 0, 0, 0.2425], ["Fe", "1c", 0.5, 0.5, 0], ["Ru", "1d", 0.5, 0.5, 0.5]], "relaxed_in": "r²SCAN", "starting_structure": "a calculated one from the Alexandria database"}, "values": {"log_moment_slope_with_log_volume": 6.49, "hydrostatic_bulk_modulus_GPa": 183}, "ground_state": {"method": "r²SCAN", "program": "dft", "energy_above_hull_meV_per_atom": 12, "magnetic_order": "ferrimagnetic", "kind_of_order_is_decided_in_this_method": false}, "notes_on_the_results": {"notes": ["With 2% less and more volume (steps of 0.02 in ln V), and the shape and atoms relaxed, in the same magnetic order, the pressure changes by +3.85 and −3.47 GPa, which is a bulk modulus of 183 GPa. Each 1% of volume changes a by 0.34% and c by 0.32%.", "The integral of the spin density's size, which is 0.59 μB per atom, changes by −12.95% when squeezed and by +13.03% when stretched, so d ln m/d ln V is 6.49. The net moment changes by −0.012 and +0.011 μB per formula unit.", "The remaining notes are on the crystal's structure and ground state.", "The magnetic order is undecided, since the lowest states are too close to rank with confidence."]}, "run_times": {"this_property": ["r²SCAN relaxation in a fixed cell, 5 runs (4 atoms, 3,872 k-points, spin-polarised): from 15 s (1 step) to 27 s (2 steps) on 16 vCPUs (Intel Xeon), summing to 1.9 min."]}}